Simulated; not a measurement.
{"formula": "Ba2Pt4AuAs3", "space_group": "P-4m2", "property": "Mössbauer parameters", "of": {"nucleus": "197Au"}, "method": {"name": "r²SCAN", "program": "dft", "known_error": "Those of linear gold(I) were 11 to 38% too small, and those of square-planar gold(III) up to 1.9 mm/s off, most of all where the measured one is near zero."}, "notes": ["Spin–orbit coupling is left out, which can move the gradients at and beside Pt and Au. In our tests it moved some heavy elements' by next to nothing, and Bi's in Bi₂Se₃ by over half.", "The line was fitted to shifts from −1.47 to +2.45 mm/s, so one outside that range may be further off."], "values": {"sites": {"Au": {"isomer_shift_mm_per_s": null, "quadrupole_splitting_mm_per_s": 1.02, "Vzz_1e21_V_per_m2": 9.66, "asymmetry": 0, "Vzz_axis": "along c"}}}, "structure": {"cell": {"a": 4.618, "c": 10.028}, "sites": [["Ba", "2g", 0, 0.5, 0.2541], ["Pt", "1a", 0, 0, 0], ["Pt", "1b", 0.5, 0.5, 0], ["Pt", "2g", 0, 0.5, 0.6332], ["Au", "1c", 0.5, 0.5, 0.5], ["As", "1d", 0, 0, 0.5], ["As", "2g", 0, 0.5, 0.8815]], "relaxed_in": "r²SCAN", "starting_structure": "a calculated one from the Alexandria database"}, "ground_state": {"method": "r²SCAN", "program": "dft", "energy_above_hull_meV_per_atom": 111, "magnetic_order": "none"}, "notes_on_the_results": {"notes": ["The parameters are for atoms at rest. Velocities are for the γ ray of 77.3 keV. The splitting has the sign of eQVzz, for the ground level's tabulated quadrupole moment Q of +547 mb (Stone, IAEA, INDC(NDS)-0833, 2021).", "At Au the isomer shift comes out as +2.52 mm/s.", "By Löwdin's projections in the DFT code, Au's d orbitals hold 9.70 electrons, and dxy + dx²−y² − (dxz + dyz)/2 − dz² is −0.01, with z along the axis of Vzz. These counts move charge from anions to cations, so they compare only between sites with like neighbours, and to about 0.03 electron. A positive imbalance makes Vzz more positive, but uneven p orbitals, which aren't counted, often outweigh it.", "The isomer shift is against a source in Pt, from the density at the nucleus by a straight line that is fitted to the measured shifts of 12 sites. It misses those by nearly a fifth of their range, so the shift isn't given as a value."]}, "run_times": {"this_property": ["r²SCAN single point with electric field gradients (10 atoms, 1,800 k-points): 2.2 min on 4 vCPUs (Intel Xeon).", "r²SCAN single point with electric field gradients on a coarser k-mesh as a check (10 atoms, 968 k-points): 87 s on 4 vCPUs (Intel Xeon).", "r²SCAN single point (10 atoms, 432 k-points): 2.2 min on 4 vCPUs (Intel Xeon).", "Together these used 23 vCPU-minutes."]}}